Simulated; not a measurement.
{"formula": "Ti3SnH", "space_group": "Pm-3m", "property": "phonon-limited electrical resistivity", "method": {"name": "An attempt at harmonic phonons and their coupling to each spin's electrons by linear response in PBEsol, without spin–orbit coupling", "program": "dft", "known_error": "It leaves out magnons and disorder of the spins, and in our tests it gave 0.24 to 0.79 times the measured resistivities of seven magnets that are ordered at 300 K, and Fe's current a polarisation of 21%, against 77% measured in a film (arXiv:2412.20531)."}, "notes": ["It's in PBEsol since we don't run r²SCAN's linear response on magnets."], "caution": "The crystal's structure or ground state is in some doubt; see the notes after the results.", "values": {"resistivity_300K_microohm_cm": null}, "structure": {"cell": {"a": 4.167}, "sites": [["Ti", "3c", 0, 0.5, 0.5], ["Sn", "1a", 0, 0, 0], ["H", "1b", 0.5, 0.5, 0.5]], "relaxed_in": "r²SCAN", "starting_structure": "a calculated one from the Materials Project"}, "ground_state": {"method": "r²SCAN", "program": "dft", "energy_above_hull_meV_per_atom": 0, "magnetic_order": "antiferromagnetic", "kind_of_order_is_decided_in_this_method": false}, "notes_on_the_results": {"notes": ["No value is given. PBEsol loses its moments, so the response would be of another state than the ground state's. Either state may be the real one.", "The remaining notes are on the crystal's structure and ground state.", "The magnetic order is undecided, since the lowest states are too close to rank with confidence. DFT often gives a metal weak moments that the real one lacks, so this one's may not be real.", "In its magnetic order, a distortion strains the crystal by up to 0.4%, which is averaged out in the structure that is given."]}, "run_times": {"this_property": ["PBEsol single point, 2 runs (10 atoms, spin-polarised): 8 s (4×4×4 k-mesh) and 27 s (9×9×9 k-mesh) on 4 vCPUs (Intel Xeon).", "PBEsol relaxation (10 atoms, 320 k-points, 6 steps): 22 s on 4 vCPUs (Intel Xeon).", "PBEsol relaxation (10 atoms, 9×9×9 k-mesh, 4 steps): 5 s on 16 vCPUs (AMD EPYC).", "Together these used 5.1 vCPU-minutes."]}}